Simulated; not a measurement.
{"what": "The passage of one Na atom through monolayer 1T-ZrS₂ with no defect.", "series": ["Metals through monolayer 1T-ZrS₂ with no defect (the metal changes)", "Na through openings in monolayer 1T-ZrS₂ (the opening changes)", "Na through sheets with no defect (the sheet changes)"], "method": "Plane-wave PAW DFT in our DFT code, with a smooth cutoff about 330 eV, Gaussian smearing of 0.01 eV, a dipole correction and a search for lower electronic states at each minimum and top. Structures, and every value that names no other method, are from r²SCAN+rVV10 on Γ alone, at its own lattice constant. The values of HSE06+rVV10, rev-vdW-DF2, RPBE are single points at those structures, and not their own minima or saddles. HSE06's rVV10 has our DFT code's own fitted damping. RPBE has no dispersion. Each value under energies includes the change that r²SCAN+rVV10 gave on a Γ-centred 3×3 k-mesh. The periodic cell is neutral, with one guest, and the sheet free-standing, with no substrate, metal film or field. Energies are static, with no zero-point or thermal terms, and with collinear spin and no spin–orbit coupling.", "search": "The learned potential PET-MAD-S 1.6 proposed the structures: it dropped the atom on up to ten spots of each face (or of one, where they're alike) and put it at 16 random places in the sheet, all within 2.4 Å of the cell's middle, and relaxed 7 ways through, of which 2 had their minima relaxed in DFT. The minima and tops given here were then relaxed in r²SCAN+rVV10, with every atom free and the cell fixed, the tops by a climbing elastic band. The atom was also dropped on any of the usual sites that those lacked in r²SCAN+rVV10 itself. The path is the lowest over all those hops, which may be joined through copies by symmetry. Hops that looked far lower than the highest weren't climbed. No path was tried on which the atom stays behind in place of one of the sheet's, so a lower route may exist. The landings and the path were chosen on the coarser k-mesh. In choosing the deepest minimum, one more within 0.15 eV of the lowest was also compared on the finer one.", "lab_check": "The barriers are unchecked, as we found no measured one for a metal's passage through a known opening. Against related measurements, mostly on supported sheets or bulk crystals, r²SCAN+rVV10 missed two of our marks. Taking a top under the free atom's energy plus 0.3 eV as passable, it gave 4 of 5 reported outcomes (3 of them inferred with DFT's help), but not the only one that was blocked, Au at bilayer silica. For K on graphene it gave a binding 46% (0.46 eV) stronger, and a height just over 7% lower, than those on graphite, against marks of 25% and 7%. It met our marks on 6 bond lengths in graphene's holes (1.2% off on average; 4 are EXAFS fits of N-doped carbon powders) and on adatoms' sites and magnetism (5 of 6 right, but not Co's site).", "known_errors": "The search can miss a lower path or minimum. A second one, with other random starts and twice the effort, moved 5 of 58 random cases' barriers by over 0.1 eV: one down by 0.4 eV (53%), and four up by 8 to 14%. Another learned potential led DFT to a barrier over 0.1 eV lower in 2 of 27 (by 4 to 5%), and to such a deeper minimum in 1 of 28 (by 7% of its binding). Cells about twice as large moved 10 barriers by 0.05 eV on average (1.5% of their mean, but 45% of the smallest), and their binding energies by up to 7%, though the cases that depend most on the k-mesh weren't among them. In 4 cases VASP, on the same structures, differed by up to 0.02 eV in the barrier (at most 8%) and up to 0.13 eV in the binding energy (29% of that one).", "definitions": "A minimum counts if the guest has pulled none of the sheet's atoms from its place, or else only where no other was found. A landing is the lowest such one that an atom dropped from that side relaxed into, which can lie within the sheet, or at which the proposed paths stopped at over 1.9 Å from the middle on that side, if the way from there has the same top. A barrier is the path's top over that landing, so it leaves out the energy to get away again afterwards. The binding energy is the free atom's and the empty sheet's, less that of the deepest minimum that counts, which needn't lie on the path. A height is over the sheet's middle plane, as that lies about the atom. The solid metal is bcc Na.", "doubts": ["Some of these results are doubtful; see the notes after them."], "empty_sheet": {"cell": "Zr16S32", "unstrained_lattice_constant_A": 3.678, "faces_are_alike": true, "widest_straight_channel_radius_to_the_nuclei_A": 1.21, "cell_moment_muB": {"r²SCAN+rVV10": 0.0, "HSE06+rVV10": 0.0, "rev-vdW-DF2": 0.0, "RPBE": 0.0}, "highest_filled_and_lowest_empty_level_from_the_upper_vacuum_eV": {"r²SCAN+rVV10": [-6.78, -5.27], "HSE06+rVV10": [-7.12, -5.12]}}, "free_atom_moment_muB": {"r²SCAN+rVV10": 1.0, "HSE06+rVV10": 1.0, "rev-vdW-DF2": 1.0, "RPBE": 1.0}, "energies": {"barrier_from_above_eV": {"r²SCAN+rVV10": 4.8, "HSE06+rVV10": 4.84, "rev-vdW-DF2": 4.44, "RPBE": 4.26}, "binding_energy_eV": {"r²SCAN+rVV10": 2.62, "HSE06+rVV10": 2.45, "rev-vdW-DF2": 2.45, "RPBE": 2.24}, "top_over_the_free_atom_eV": {"r²SCAN+rVV10": 2.18, "HSE06+rVV10": 2.39, "rev-vdW-DF2": 1.99, "RPBE": 2.01}, "deepest_minimum_over_the_solid_metal_eV": {"r²SCAN+rVV10": -1.49}, "top_over_the_solid_metal_eV": {"r²SCAN+rVV10": 3.31}}, "agreement": {"barrier_from_above": "The 4 functionals span 0.58 eV (12% of r²SCAN+rVV10's value), and agree on the sign.", "binding_energy": "The 4 functionals span 0.38 eV (15% of r²SCAN+rVV10's value), and agree on the sign.", "top_over_the_free_atom": "The 4 functionals span 0.40 eV (18% of r²SCAN+rVV10's value), and agree on the sign."}, "rates": {"about": "log₁₀ of the passages a second of an atom at the upper landing, by Arrhenius's law with an assumed, and not calculated, attempt frequency of 10¹³ per second. It leaves out getting away on the far side, and the atom's leaving by easier ways.", "at_100_C": {"r²SCAN+rVV10": -51.8, "HSE06+rVV10": -52.4, "rev-vdW-DF2": -47.0, "RPBE": -44.5, "spread_in_decades": 7.8}, "at_400_C": {"r²SCAN+rVV10": -22.9, "HSE06+rVV10": -23.2, "rev-vdW-DF2": -20.2, "RPBE": -18.9, "spread_in_decades": 4.3}}, "landing_from_above": {"height_A": 3.24, "nearest_neighbours_A": {"S": [2.74, 2.74, 2.74]}, "guest_hirshfeld_moment_muB": 0.0, "guest_bader_charge_e": 0.9, "largest_move_of_a_sheet_atom_A": 0.11, "cell_moment_muB": {"r²SCAN+rVV10": 1.0, "HSE06+rVV10": 1.0, "rev-vdW-DF2": 1.0, "RPBE": 1.0}, "about_the_moments": "On the finer k-mesh r²SCAN+rVV10 gives the cell 0.33 μB, so these moments, and the splitting of any levels, come partly from the coarser one.", "highest_filled_and_lowest_empty_level_from_the_upper_vacuum_eV": {"r²SCAN+rVV10": [-4.52, -4.45], "HSE06+rVV10": [-4.55, -4.3]}}, "top_of_the_path": {"height_A": -0.01, "nearest_neighbours_A": {"S": [2.64, 2.65, 2.79, 2.8, 2.9, 2.9], "Zr": [2.66, 2.66, 3.25, 3.25]}, "guest_hirshfeld_moment_muB": 0.0, "guest_bader_charge_e": 0.81, "sheet_bonds_opened": ["S–Zr from 2.57 to 4.69 Å", "S–Zr from 2.57 to 4.69 Å"], "largest_move_of_a_sheet_atom_A": 1.31, "cell_moment_muB": {"r²SCAN+rVV10": 1.0, "HSE06+rVV10": 1.0, "rev-vdW-DF2": 1.0, "RPBE": 1.0}, "about_the_moments": "On the finer k-mesh r²SCAN+rVV10 gives the cell 0.1 μB, so these moments, and the splitting of any levels, come partly from the coarser one.", "highest_filled_and_lowest_empty_level_from_the_upper_vacuum_eV": {"r²SCAN+rVV10": [-5.29, -5.18], "HSE06+rVV10": [-5.34, -5.03]}, "energy_of_bending_the_sheet_alone_eV": 3.21}, "path": {"about": "From above to below, in r²SCAN+rVV10, without the finer mesh. Energies count from the landing from above, and the images' include the smearing's entropy.", "steps": [{"minimum_eV": 0.0, "height_A": 3.24, "nearest_neighbours_A": {"S": [2.74, 2.74, 2.74]}}, {"hop": "climbed", "top_eV": 4.4, "images_height_A": [3.24, 3.41, 2.99, 1.53, -0.01, -1.5, -2.77, -3.29, -3.39], "images_eV": [0.0, 0.15, 1.56, 3.56, 4.4, 3.6, 1.95, 0.65, 0.05], "images_cell_moment_muB": [1.0, 1.0, 1.0, 1.0, 1.0, 1.0, 1.0, 1.0, 1.0]}, {"minimum_eV": 0.05, "height_A": -3.39, "nearest_neighbours_A": {"S": [2.77, 2.77, 2.77], "Zr": [3.49]}}, {"hop": "not climbed, as it looked far lower than the highest"}, {"minimum_eV": 0.0, "height_A": -3.24, "nearest_neighbours_A": {"S": [2.74, 2.74, 2.74]}}]}, "structures": {"about": "Cartesian positions in Å, from r²SCAN+rVV10, of the guest and of 24 of the sheet's atoms about its way.", "cell": [[14.714, 0.0, 0.0], [-7.357, 12.742, 0.0], [0.0, 0.0, 17.0]], "empty": ["Zr -0.92 1.59 0.00", "S 0.92 0.53 1.44", "S -0.92 -0.53 -1.44", "Zr -2.76 4.78 0.00", "S -0.92 3.72 1.44", "S -2.76 2.65 -1.44", "Zr 0.92 -1.59 0.00", "S 2.76 -2.65 1.44", "S 0.92 -3.72 -1.44", "Zr 2.76 1.59 0.00", "S 2.76 -0.53 -1.44", "Zr 0.92 4.78 0.00", "S 2.76 3.72 1.44", "S 0.92 2.65 -1.44", "S -6.44 0.53 1.44", "S -4.60 -2.65 1.44", "Zr -4.60 1.59 0.00", "S -2.76 0.53 1.44", "S -4.60 -0.53 -1.44", "S -4.60 3.72 1.44", "Zr -0.92 -4.78 0.00", "Zr -2.76 -1.59 0.00", "S -0.92 -2.65 1.44", "S -2.76 -3.72 -1.44"], "landing_from_above": ["Na -0.92 -0.53 3.18", "Zr -0.92 1.62 -0.10", "S 0.90 0.52 1.42", "S -0.91 -0.52 -1.50", "Zr -2.76 4.79 0.01", "S -0.92 3.68 1.42", "S -2.78 2.67 -1.45", "Zr 0.95 -1.60 -0.10", "S 2.73 -2.64 1.42", "S 0.92 -3.74 -1.45", "Zr 2.79 1.61 0.00", "S 2.78 -0.51 -1.47", "Zr 0.92 4.78 0.01", "S 2.74 3.70 1.48", "S 0.95 2.66 -1.47", "S -6.42 0.52 1.46", "S -4.57 -2.64 1.42", "Zr -4.63 1.61 0.00", "S -2.74 0.52 1.42", "S -4.62 -0.51 -1.47", "S -4.58 3.70 1.48", "Zr -0.92 -4.82 0.00", "Zr -2.78 -1.61 -0.11", "S -0.92 -2.63 1.43", "S -2.75 -3.75 -1.46"], "top_of_the_path": ["Na -1.84 0.00 -0.01", "Zr -0.89 2.20 1.15", "S 0.75 0.25 1.27", "S -0.91 -1.01 -2.26", "Zr -2.80 5.00 0.29", "S -0.83 4.36 2.09", "S -2.54 2.61 -0.71", "Zr 0.85 -1.70 -0.66", "S 2.60 -2.59 1.14", "S 1.00 -3.95 -1.78", "Zr 2.67 1.56 0.08", "S 2.81 -0.38 -1.59", "Zr 0.98 4.89 0.20", "S 2.79 3.67 1.59", "S 0.63 2.71 -0.96", "S -6.49 0.38 1.59", "S -4.31 -2.71 0.95", "Zr -4.53 1.70 0.66", "S -2.76 1.00 2.26", "S -4.43 -0.25 -1.27", "S -4.67 3.95 1.79", "Zr -0.87 -5.00 -0.29", "Zr -2.79 -2.20 -1.15", "S -1.14 -2.61 0.71", "S -2.85 -4.36 -2.09"]}, "notes_on_the_results": {"doubts": ["The finer k-mesh moved r²SCAN+rVV10's barrier from 4.40 to 4.80 eV, so it probably depends on the cell's size too. On that mesh the guest leaves a band partly filled, which at this coverage costs an energy that a lone atom wouldn't pay."]}, "run_times": ["relaxation with r²SCAN+rVV10 in our DFT code (3 atoms): 7 s on 8 vCPUs (AMD EPYC).", "starting structures, relaxed by the learned potential PET-MAD-S 1.6 (48 atoms): 31 s on 4 vCPUs (AMD EPYC).", "r²SCAN+rVV10 relaxations in our DFT code, with searches for lower electronic states, 6 runs (48 to 49 atoms): 28 to 111 s each on 16 vCPUs (AMD EPYC, Intel Xeon).", "a search for resting places and paths, by the learned potential PET-MAD-S 1.6 (49 atoms): 313 s on 8 vCPUs (Intel Xeon).", "r²SCAN+rVV10 climbing elastic band in our DFT code, with a search for lower electronic states at its top, 2 runs (49 atoms): 453 to 747 s each on 16 vCPUs (AMD EPYC, Intel Xeon).", "single points in our DFT code, with searches for lower electronic states, by r²SCAN+rVV10, rev-vdW-DF2, RPBE, 5 runs (1 to 49 atoms): 23 to 490 s each on 16 vCPUs (AMD EPYC, Intel Xeon, Intel Xeon 6975P-C).", "HSE06+rVV10 single point in our DFT code, started from r²SCAN+rVV10's, with searches for lower electronic states, 4 runs (1 to 49 atoms): 13 to 34 s each on one H200.", "single points in our DFT code, with searches for lower electronic states, by r²SCAN+rVV10 (48 atoms): 29 s on 16 vCPUs (AMD EPYC).", "r²SCAN+rVV10 relaxation of the solid metal in our DFT code (1 atoms): 6 s on 8 vCPUs (AMD EPYC)."]}